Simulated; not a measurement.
{"formula": "Au8ZnIn2", "space_group": "Immm", "property": "optical response and colour of a metal", "method": {"name": "r²SCAN", "program": "dft", "known_error": "In our tests on 21 metals, its reflectance near 633 nm missed the measured one by 4 percentage points in the median, but by 19 to 28 in copper, TiN and AuAl₂, and in an earlier test by 38 in VN."}, "notes": ["The spectrum is that of independent particles, without local fields or spin–orbit coupling. The free electrons' damping isn't calculated, but taken as 0.1 eV. The transitions between bands are smeared by 0.1 eV, and their lifetimes, which would smooth peaks and dips, are left out.", "A reflectance is a flat surface's at normal incidence, and the colour is that of its mirror reflection in daylight. They and ε are means over polarisations. The film is free-standing and has that mean ε, and the sunlight is AM1.5G. The sphere is far smaller than the wavelength, and a value for a range is a mean over photon energy.", "r²SCAN puts the filled d bands of Au too high, so any transitions from them begin too low, in a true metal by some tenths of an eV.", "The lowest plasmon is taken as the first energy at which ε₁ rises through zero with an ε₂ under 2, or under 5 if that zero is sharp."], "caution": "The crystal's structure or ground state is in some doubt; see the notes after the results.", "structure": {"cell": {"a": 4.317, "b": 7.479, "c": 12.824}, "sites": [["Au", "4g", 0, 0.2196, 0], ["Au", "4i", 0, 0, 0.1907], ["Au", "8l", 0, 0.2526, 0.3537], ["Zn", "2b", 0, 0.5, 0.5], ["In", "4j", 0.5, 0, 0.3497]], "relaxed_in": "r²SCAN", "starting_structure": "a calculated one from the Alexandria database"}, "values": {"unscreened_plasma_energy_of_free_electrons_eV": 7.02, "least_unscreened_plasma_energy_over_polarisations_eV": 5.98, "polarisation_of_plasmon_and_onset": "along a", "lowest_plasmon_eV": null, "interband_onset_eV": null, "reflectance_percent": {"450 nm": 69, "550 nm": 74, "633 nm": 79, "650 nm": 80}, "permittivity_at_633_nm": {"ε1": -17, "ε2": 11}, "interband_ε2": {"0.5 eV": 85, "0.75 eV": 70, "1 eV": 41, "1.25 eV": 21, "1.5 eV": 16, "2 eV": 10, "3 eV": 5.7, "5 eV": 4.6}, "plasmonic_quality_−ε1/ε2_at_633_nm": 1.6, "colour_CIELAB": {"L*": 89, "a*": 0, "b*": 5, "C*": 5}, "sunlight_absorbed_by_an_opaque_piece_percent": 20, "daylight_through_a_10_nm_film_percent": 32, "width_of_hyperbolic_range_eV": 0.0, "absorption_of_a_small_sphere_in_water_um2_per_um3": {"400 to 700 nm": 22, "700 to 1350 nm": 2.0}, "mean_interband_ε2_from_800_to_2500_nm": 44}, "ground_state": {"method": "r²SCAN", "program": "dft", "energy_above_hull_meV_per_atom": 16, "magnetic_order": "none"}, "notes_on_the_results": {"notes": ["The free electrons' plasma energy is 7.02 eV (7.8 along a, 7.1 along b and 6.0 along c). The plasmon is given for light polarised along a, where the crystal conducts best. That polarisation's ε₁ first rises through zero at 9.24 eV, but with an ε₂ of 2.5 that is too damped to count as a plasmon. With such a loss a zero counts only if its width is under a fifth of its energy, and this one's width is 8.34 eV. That polarisation has no plasmon up to 22 eV.", "For light polarised along a, the ε₂ of the transitions between bands is already over 1 at 0.3 eV, the lowest energy that is looked at, so no onset is given.", "At 633 nm, depending on the polarisation, it reflects 81% along a, 78% along b and 78% along c, a contrast of 4 points by the unrounded values.", "The absorption of a small sphere of it in water has no strong, clear peak between 0.5 and 5 eV, but rises to 89 μm² per μm³ by 5 eV. The sphere's plasmon needs ε₁ near −3.5 and a small ε₂.", "From 6.24 eV to 7.40 eV, ε₁ is negative for one polarisation and positive for another. But to count as hyperbolic it has to be larger in size than ε₂ in both, and no such range is 0.05 eV wide. Within that stretch it comes nearest at 6.84 eV, where ε is −0.27 + 3.6i along a, 0.17 + 3.8i along b and −0.23 + 3.8i along c.", "The remaining notes are on the crystal's structure and ground state.", "The crystal's relaxation moved far from the starting structure."]}, "run_times": {"this_property": ["r²SCAN single point with independent-particle optics (11 atoms, 300 k-points, 150-point k-mesh for the optics, 159 bands, k·p interpolation between the k-points): 1.9 min on 4 vCPUs (AMD EPYC)."]}}